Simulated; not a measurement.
{"formula": "FeNi4Pt", "space_group": "Cmmm", "property": "relaxed structure and formation energy", "method": {"name": "r²SCAN", "program": "dft", "known_error": "On magnetic metals in our tests, it missed measured formation enthalpies by 0.08 eV per atom and volumes by 2% on average. Its competing phases and elements may have used any of our builds. Put on one zero, their energies agreed within 0.13 meV per atom in nine of ten, but about one magnetic run in fifty ended in another state."}, "notes": ["A learned potential took the relaxation's first steps, and DFT finished it. No distortion of lower symmetry was looked for, except any that an order of spins or orbitals brings, so the crystal may be unstable against one.", "The values with spin–orbit coupling rest on a further run, with no atom moved and the spins started along c. All the others leave it out.", "The hull is built from a list of measured and predicted phases of these elements, in the same method. Most of those were relaxed by a learned potential and then loosely by DFT, which in a few left the potential's cell as it was.", "In our tests the cohesive energies of 22 transition metals missed by 0.4 eV per atom on average, and a compound carries its elements' errors in proportion.", "The states at the Fermi level are averaged over about 0.1 eV.", "A label such as Ni1 counts that element's sites, in the structure's order.", "The formation energy is relative to ferromagnetic bcc Fe, ferromagnetic fcc Ni and fcc Pt.", "Our list of phases has no other structure of this formula, so none was compared.", "r²SCAN puts the magnetic metals Cr, Fe and Co too low in energy beside many of their compounds, so one that has been made can seem unstable, most of all where that element is among its competing phases. In our tests, the formation energies of CoSb, Co₂P, Zr₂Co, HfCo₂, FeGe, FeSi and Cr₃Si lay about 0.1 to 0.2 eV per atom above measured ones, but those of Pt's alloys with Cr or Fe (CrPt₃, FePt, FePt₃ and Fe₃Pt) lay about as far below.", "r²SCAN can give a metal moments that are too large, or that the real one lacks, and can choose the wrong order."], "values": {"formation_energy_eV_per_atom": -0.136, "energy_above_hull_meV_per_atom": 26, "cohesive_energy_eV_per_atom": 4.96, "band_gap_eV": 0.0, "states_at_fermi_level_per_eV_per_atom": 0.65, "unenhanced_sommerfeld_coefficient_mJ_per_K2_per_mol_of_atoms": 1.53, "density_g_per_cm3": 11.5, "volume_Å3_per_atom": 11.69, "magnetic_order": "ferromagnetic", "kind_of_order_is_decided_in_this_method": true, "net_moment_μB_per_formula_unit": 6.65, "formation_energy_with_spin_orbit_eV_per_atom": -0.133, "band_gap_with_spin_orbit_eV": 0.0, "states_at_fermi_level_with_spin_orbit_per_eV_per_atom": 0.69, "dimensions_of_bonding": 3, "is_polar": false, "nearest_neighbours_Å": {"Ni–Ni": 2.46, "Fe–Ni": 2.56, "Fe–Pt": 2.56}, "neighbours": {"Fe": "8 Ni (4 at 2.56 and 4 at 2.58 Å) and 4 Pt at 2.56 Å [cuboctahedron]", "Ni1": "8 Ni (2 at 2.48, 2 at 2.49 and 4 at 2.56 Å), 2 Fe at 2.56 Å and 2 Pt at 2.57 Å [cuboctahedron]", "Ni2": "8 Ni (2 at 2.46, 2 at 2.48 and 4 at 2.56 Å), 2 Pt at 2.58 Å and 2 Fe at 2.58 Å [cuboctahedron]", "Pt": "4 Fe at 2.56 Å and 8 Ni (4 at 2.57 and 4 at 2.58 Å) [cuboctahedron]"}, "shortest_distances_of_other_pairs_Å": {"Fe–Fe": 3.61, "Pt–Pt": 3.61}, "lowest_mixture_of_other_formulas": [{"formula": "FeNi2Pt", "space_group": "P4/mmm", "share_of_atoms": 0.667, "formation_energy_eV_per_atom": -0.242, "structure_is_from": "Alexandria"}, {"formula": "Ni", "share_of_atoms": 0.333}], "energy_above_that_mixture_meV_per_atom": 26}, "structure": {"cell": {"a": 3.614, "b": 10.683, "c": 3.634}, "sites": [["Fe", "2a", 0, 0, 0], ["Ni", "4i", 0, 0.3303, 0], ["Ni", "4j", 0, 0.1719, 0.5], ["Pt", "2c", 0.5, 0, 0.5]], "relaxed_in": "r²SCAN", "before_relaxation": {"source": "a calculated one from the Alexandria database", "space_group": "Cmmm", "cell": {"a": 3.649, "b": 10.752, "c": 3.66}, "sites": [["Fe", "2a", 0, 0, 0], ["Ni", "4i", 0, 0.3308, 0], ["Ni", "4j", 0, 0.1712, 0.5], ["Pt", "2c", 0.5, 0, 0.5]]}}, "run_times": {"relaxation_and_ground_state": ["The learned potential PET-OMat, first guess at the structure, which DFT may not use (6 atoms): 7 s on 4 vCPUs (Intel Xeon).", "r²SCAN single point, 7 runs (6 atoms): from 11 s (648 k-points, light settings) to 39 s (1,344 k-points, spin-polarised) on 4 vCPUs (AMD EPYC), summing to 2.5 min.", "r²SCAN single point, 6 runs (spin-polarised): from 9 s (12 atoms, 324 k-points, light settings) to 22 s (24 atoms, 168 k-points, light settings) on 16 vCPUs (AMD EPYC), summing to 87 s.", "r²SCAN relaxation, 4 runs (spin-polarised): from 12 s (6 atoms, 540 k-points, 5 steps) to 21 s (12 atoms, 600 k-points, 4 steps) on 16 vCPUs (AMD EPYC), summing to 69 s.", "r²SCAN single point (12 atoms, 336 k-points, spin-polarised, light settings): 37 s on 16 vCPUs (AMD EPYC).", "r²SCAN single point with band energies (6 atoms, 1,344 k-points, bands at 485 k-points, spin-polarised): 20 s on 16 vCPUs (AMD EPYC).", "r²SCAN single point with density of states (6 atoms, 288 k-points, 2,304-point k-mesh for the density of states, spin-polarised): 15 s on 16 vCPUs (AMD EPYC).", "r²SCAN+SOC single point with density of states (6 atoms, 288 k-points, 2,304-point k-mesh for the density of states): 33 s on 16 vCPUs (AMD EPYC).", "Together these used 80 vCPU-minutes."]}}